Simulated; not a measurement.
{"formula": "La2MnRhO6", "space_group": "C2/m", "property": "band gap and magnetic moments under pressure", "method": {"name": "r²SCAN+U (U = 1.7 eV on Mn), from cells of slightly less and more volume with the shape and atoms relaxed, at 0 K", "program": "dft", "known_error": "In our tests of r²SCAN on nine mostly stiff crystals without moments, the gap's dE/d ln V was on average 1.0 eV from the measured one and its dE/dP 7 meV per GPa, though a soft crystal's error per GPa can be many times that, and those tests say nothing of a magnet's slopes."}, "notes": ["The remaining notes are on the crystal's structure and ground state.", "In our tests on oxides, the gap in r²SCAN with a U missed measured ones by 0.5 eV on average, and was about as often too wide as too narrow.", "r²SCAN+U can choose the wrong magnetic order, or give one to a crystal that really has none."], "caution": "Some of these results are doubtful; see the notes after them.", "values": {"gap_slope_with_pressure_meV_per_GPa": null, "gap_slope_with_log_volume_eV": null, "least_direct_gap_slope_with_log_volume_eV": null, "log_moment_slope_with_log_volume": 0.49, "hydrostatic_bulk_modulus_GPa": 168}, "structure": {"cell": {"a": 9.762, "b": 5.416, "c": 5.552, "beta": 122.83}, "sites": [["La", "4i", 0.2519, 0, 0.761], ["Mn", "2a", 0, 0, 0], ["Rh", "2d", 0, 0.5, 0.5], ["O", "4i", 0.2546, 0, 0.3406], ["O", "8j", 0.053, 0.2471, 0.8118]], "relaxed_in": "r²SCAN+U (U = 1.7 eV on Mn)", "starting_structure": "a calculated one from the Alexandria database"}, "ground_state": {"method": "r²SCAN+U", "program": "dft", "energy_above_hull_meV_per_atom": 20, "band_gap_eV": 0.42, "magnetic_order": "antiferromagnetic"}, "notes_on_the_results": {"notes": ["With 2% less and more volume (steps of 0.02 in ln V), and the shape and atoms relaxed, in the same magnetic order, the pressure changes by +3.53 and −3.19 GPa, which is a bulk modulus of 168 GPa. Each 1% of volume changes a by 0.41%, b by 0.33% and c by 0.16%, and the angles too.", "The r²SCAN+U gap changes by −33 meV when squeezed and by +25 meV when stretched. Those make no single slope. The squeezed side alone gives a dE/d ln V of 1.66 eV and the stretched side 1.25, and neither counts as a result.", "The least direct gap changes by −33 meV when squeezed and by +25 meV when stretched. Those make no single slope. The squeezed side alone gives a dE/d ln V of 1.65 eV and the stretched side 1.24, and neither counts as a result.", "The integral of the spin density's size, which is 0.44 μB per atom, changes by −0.95% when squeezed and by +1.02% when stretched, so d ln m/d ln V is 0.49.", "Its elastic constants didn't settle whether the structure is mechanically stable, and these results are for it with its symmetry kept.", "The remaining notes are on the crystal's structure and ground state.", "Another structure of this formula, one from the Materials Project in space group P2_1/c, lies 6 meV per atom below the crystal."]}, "run_times": {"this_property": ["r²SCAN+U relaxation in a fixed cell, 7 runs (20 atoms, 150 k-points, spin-polarised): from 18 s (1 step) to 50 s (4 steps) on 16 vCPUs (AMD EPYC), summing to 4.1 min.", "r²SCAN+U single point with band energies, 3 runs (20 atoms, 150 k-points, spin-polarised): from 18 s to 27 s (both of those: bands at 47 k-points) on 16 vCPUs (AMD EPYC), summing to 67 s.", "Together these used 83 vCPU-minutes."]}}